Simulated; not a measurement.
{"formula": "In(SeO3)(OH)", "space_group": "P-1", "property": "point defect", "of": {"defect": "Ni on In's site", "site": ["In", "2i", 0.1075, 0.0211, 0.1857]}, "method": {"name": "r²SCAN supercell at one k-point, searched from several starting structures in PBEsol, corrected for its size, and set against HSE06's band edges", "program": "VASP 6.6.1, with our DFT code for the band edges and the permittivity, and pydefect 0.10.1 for the correction", "known_error": "Twenty-nine levels of Ti to Cu, nearly all in tetrahedral semiconductors, were 0.2 eV from measured ones on average, but both in gaps of over 3.5 eV were 0.8 too high; formation energies were 0.5 eV off for Schottky and Frenkel pairs, nearly all in halides, and a like calculation of neutral oxygen vacancies was 0.8 eV off."}, "notes": ["Where Ni has a partly filled d or f shell, its levels are less sure, since r²SCAN misplaces such a shell.", "The remaining notes are on the crystal's structure and ground state.", "The gap in r²SCAN is typically 20 to 30% too narrow, by our tests."], "caution": "Some of these results are doubtful; see the notes after them.", "structure": {"cell": {"a": 5.686, "b": 8.051, "c": 8.171, "alpha": 87.96, "beta": 79.69, "gamma": 83.1}, "sites": [["In", "2i", 0.1075, 0.0211, 0.1857], ["In", "2i", 0.308, 0.6853, 0.4862], ["H", "2i", 0.1564, 0.2393, 0.3918], ["H", "2i", 0.4873, 0.0792, 0.6972], ["Se", "2i", 0.102, 0.3596, 0.765], ["Se", "2i", 0.4285, 0.7297, 0.8817], ["O", "2i", 0.0082, 0.2146, 0.3598], ["O", "2i", 0.1432, 0.1565, 0.7074], ["O", "2i", 0.151, 0.5647, 0.3056], ["O", "2i", 0.1677, 0.8656, 0.959], ["O", "2i", 0.3269, 0.4367, 0.615], ["O", "2i", 0.3549, 0.8826, 0.3148], ["O", "2i", 0.36, 0.1806, 0.0469], ["O", "2i", 0.4737, 0.7852, 0.678]], "relaxed_in": "r²SCAN", "starting_structure": "a calculated one from the Materials Project"}, "values": {"host_band_gap_eV": 5.17, "stable_charges": [1, 0, -1], "further_charges_may_be_stable": true, "transition_levels": [{"charges": "+1/0", "above_valence_band_eV": 1.07, "below_conduction_band_eV": 4.09}, {"charges": "0/-1", "above_valence_band_eV": 1.73, "below_conduction_band_eV": 3.44}], "formation_energy_with_fermi_level_at_valence_band_top_eV": {"+1": 0.32, "0": 1.39, "-1": 3.12}, "formation_energy_with_fermi_level_in_mid_gap_eV": 0.54, "growth_for_these_energies": {"favours_the_defect": "most", "chemical_potentials_from_elements_at_0_K_eV": {"Ni": -1.46, "In": -3.16}, "in_equilibrium_with": ["O₂ gas at 1000 K and 1 bar", "solid Ni₃(SeO₃)₃·H₂O from the Materials Project", "solid NiSeO₃·2H₂O from the Materials Project"]}, "unpaired_electrons": {"+1": 0, "0": 1, "-1": 2}, "capture_of_a_carrier": {"charge_before": 0, "captures": "electron", "zero_phonon_line_eV": 3.44, "relaxation_energy_eV": 0.95, "mean_phonon_energy_meV": 75, "huang_rhys_factor": 12.6, "classical_barrier_to_nonradiative_capture_eV": 1.64, "emission_peak_if_radiative_eV": 2.49, "emission_width_at_300_K_eV": 0.66}}, "ground_state": {"method": "r²SCAN", "program": "our DFT code", "energy_above_hull_meV_per_atom": 0, "magnetic_order": "none"}, "notes_on_the_results": {"notes": ["Charges from +1 to −3 were calculated, in a supercell of 84 atoms whose images lie 10.4 Å apart. There, at one mean-value k-point, away from Γ, VASP relaxed 27 defect structures with PBEsol, and then, with r²SCAN, the best at each charge that the defect held. A relaxation stops, often at its first step in the second functional, once it is predicted to gain under 4 meV more in the first or 8 meV in the second, and that gain is counted. One that runs out of steps may have up to 50 meV left. The size correction (after Kumagai and Oba) uses a static permittivity of 6.8 to 9.3 by axis. Of two sites it is on the one that is lowest at a charge of −1, by 0.14 eV in PBEsol. Its other charges were started only there, and on another site its levels may differ.", "Aligned by the mean electrostatic potential, HSE06's valence-band top lies 0.61 eV below r²SCAN's, and its conduction-band bottom 0.30 eV above r²SCAN's, whose gap is 4.26 eV with the supercell's settings. Unless it is said below, a deep level stays put while those edges move, so its depth changes by that edge's shift.", "At a charge of −1, with two unpaired electrons and 87% of the atoms' spin on one Ni, it has 6 O at 2.00 to 2.16 Å and 1 H at 2.45 Å, where In had 6 O at 2.10 to 2.22 Å and 1 H at 2.55 Å. At a charge of −2, with one unpaired electron and 67% of the atoms' spin on one Ni, it has 6 O at 2.01 to 2.16 Å and 1 H at 2.45 Å, where In had 6 O at 2.10 to 2.22 Å and 1 H at 2.55 Å, and one H atom has moved 0.8 Å off its site. At a charge of 0, with one unpaired electron and 77% of the atoms' spin on one Ni, it has 6 O at 1.88 to 2.12 Å and 1 H at 2.34 Å, where In had 6 O at 2.10 to 2.22 Å and 1 H at 2.55 Å. At a charge of +1, it has 6 O at 1.86 to 1.94 Å and 1 H at 2.32 Å, where In had 6 O at 2.10 to 2.22 Å and 1 H at 2.55 Å. At a charge of −3, with two unpaired electrons and 85% of the atoms' spin on one Ni, it has 6 O at 2.01 to 2.17 Å and 1 H at 2.47 Å, where In had 6 O at 2.10 to 2.22 Å and 1 H at 2.55 Å, and one H atom has moved 0.8 Å off its site.", "At a charge of 0 the defect can capture an electron from the conduction-band bottom, which frees 3.44 eV. The atoms then move, by 2.5 amu^½ Å in mass-weighted distance, and give 0.95 eV to phonons, so the emission peaks at 2.49 eV. Of that relaxation, 0.32 eV is the correction for the cell's size, mostly for the ions' polarisation beyond it. The motion and its forces are only those within the cell. By the forces that set off that motion, the phonons' mean energy is 75 meV, and so the Huang–Rhys factor is 13. That makes the band 0.63 eV wide at half its height in the cold, and 0.66 eV at 300 K. The two states' parabolas cross 1.6 eV up, which is the classical barrier to capture without light. Any error in HSE06's gap passes into these energies. Stiff modes rule the phonons' mean energy, so the Huang–Rhys factor is a lower bound. This isn't the light of a transition within Ni's own d or f shells, which wasn't calculated. The electron is taken from its band's edge, though by this method it first traps itself in this crystal, by 1.24 eV, which would lower the zero-phonon line by as much. In our tests in GaN, this method's emission peaks were 0.15 to 0.9 eV too low.", "At a charge of −2, but for the move of the conduction-band bottom to HSE06's, electrons are bound hardly more deeply than in the perfect crystal, if at all, and may lie on the host. So that charge isn't counted. Whether a charge more negative than −1 is stable isn't known, since that turns on an energy that this method can't give.", "These numbers aren't settled, and are only for information. With the Fermi level at the valence-band top, the formation energy came out at 8.06 eV at a charge of −2 and 13.02 eV at −3. Counted from the valence-band top, the runs put the level (−1/−2) at 4.94 eV and the level (−2/−3) at 4.95 eV.", "H₂ and O₂ are taken as no richer than at 1000 K and 1 bar, and all else is at 0 K. With the Fermi level less than 2.05 eV below the conduction-band bottom its energy is below zero, so it would form until it had pushed the Fermi level back.", "Only the nearest neighbours are listed, so longer bonds may be left out. HSE06 often makes so wide a gap too narrow, by a few tenths of an eV or, in the widest, by over 2 eV, so levels may lie further from one edge or both than is given, and one just inside the true gap may be missed. The edges' error also passes into the formation energies of charged states, and of those with a shallow or localised carrier.", "The remaining notes are on the crystal's structure and ground state.", "Learned potentials relaxed some other structures of this formula and put them higher, and DFT didn't calculate them, so one may still be lower."]}, "run_times": {"this_property": ["Our DFT code, r²SCAN single point (28 atoms, 32 k-points): 9 s on 16 vCPUs (AMD EPYC).", "Our DFT code, HSE06 single point (28 atoms, 18 k-points): 1.7 min on 16 vCPUs (AMD EPYC).", "Our DFT code, r²SCAN single point with band energies (28 atoms, 60 k-points, bands at 4 k-points): 10 s on 16 vCPUs (AMD EPYC).", "Our DFT code, r²SCAN DFPT Γ-point phonons, permittivity and Born charges with their ground state (28 atoms, 32 k-points, further k-points of its own for the field's response): 90 s on 16 vCPUs (AMD EPYC).", "pydefect, finite-size charge corrections, 29 runs: 1 to 3 s each on 4 vCPUs, summing to 65 s.", "Its runs, timed or not, include those on the perfect crystal, and any on an element, but not those behind its hull of competing phases."]}}